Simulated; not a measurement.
{"formula": "Sr2Rh2Si", "space_group": "C2/c", "property": "plasma frequency and Fermi velocity", "method": {"name": "r²SCAN", "program": "The DFT code and BoltzTraP2 26.3.1", "known_error": "In our tests on 28 metals, its plasma frequencies missed the measured ones by 13% in the median and were mostly too high, most of all in the magnets Fe and FeSn, at 1.7 and 2.6 times the measured."}, "notes": ["BoltzTraP2 interpolated the bands from 1904 irreducible k-points. The sums over the Fermi surface are at 300 K, without spin–orbit coupling. The plasma frequency is Drude's, unscreened. All electrons are taken to have one mean free path λ, which isn't calculated. Correlations that make electrons heavier are left out."], "values": {"plasma_frequency_eV": 2.56, "rms_fermi_velocity_1e5_m_per_s": 3.26, "resistivity_times_mean_free_path_1e-16_ohm_m2": 27.2, "lowest_plasma_frequency_eV": 1.55, "highest_plasma_frequency_eV": 3.64, "resistivity_times_mean_free_path_along_best_axis_1e-16_ohm_m2": 14.9, "resistivity_times_mean_free_path_along_worst_axis_1e-16_ohm_m2": 60.0}, "structure": {"cell": {"a": 10.434, "b": 5.988, "c": 7.383, "beta": 100.96}, "sites": [["Sr", "8f", 0.1487, 0.1233, 0.1441], ["Rh", "8f", 0.1198, 0.3775, 0.51], ["Si", "4e", 0, 0.5712, 0.25]], "relaxed_in": "r²SCAN", "starting_structure": "a calculated one from the Alexandria database"}, "ground_state": {"method": "r²SCAN", "program": "dft", "energy_above_hull_meV_per_atom": 11, "magnetic_order": "none"}, "notes_on_the_results": {"notes": ["The plasma frequency is 3.64 eV at 10° from c, 2.02 at 10° from the normal to the bc plane and 1.55 along b, with a root mean square of 2.56. On their own k-mesh, these sums have 0.53 states per eV and atom at the Fermi level.", "The resistivity times λ is 14.9 × 10⁻¹⁶ Ω m² at 9° from c, 37.9 at 9° from the normal to the bc plane and 60.0 along b, with a harmonic mean of 27.2."]}, "run_times": {"this_property": ["r²SCAN single point with band energies, 8 runs (10 atoms, 240 k-points): from 12 s (bands at 112 k-points) to 34 s (bands at 320 k-points) on 16 vCPUs, summing to 3.4 min.", "BoltzTraP2, band interpolation and Boltzmann transport, 4 runs (10 atoms): from 4 s (6 bands, 112 irreducible k-points) to 18 s (6 bands, 1,904 irreducible k-points) on 4 vCPUs (AMD EPYC), summing to 32 s.", "Together these used 56 vCPU-minutes."]}}